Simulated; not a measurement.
{"formula": "Cr2MnZn", "space_group": "P4mm", "property": "plasma frequency and Fermi velocity", "method": {"name": "r²SCAN", "program": "The DFT code and BoltzTraP2 26.3.1", "known_error": "In our tests on 28 metals, its plasma frequencies missed the measured ones by 13% in the median and were mostly too high, most of all in the magnets Fe and FeSn, at 1.7 and 2.6 times the measured."}, "notes": ["BoltzTraP2 interpolated the bands from 455 irreducible k-points. The sums over the Fermi surface are at 300 K, without spin–orbit coupling. The plasma frequency is Drude's, unscreened. All electrons are taken to have one mean free path λ, which isn't calculated. Correlations that make electrons heavier are left out.", "These are the figures of the magnetic order that is given, and can change much with that order.", "The remaining notes are on the crystal's structure and ground state.", "r²SCAN puts the magnetic metals Cr, Fe and Co too low in energy beside many of their compounds, so one that has been made can seem unstable, most of all where that element is among its competing phases.", "r²SCAN can give a metal moments that are too large, or that the real one lacks, and can choose the wrong order.", "r²SCAN's large moments on Cr made several metals' volumes over 5% too large in our tests."], "structure": {"cell": {"a": 3.133, "c": 5.735}, "sites": [["Cr", "1a", 0, 0, 0], ["Cr", "1b", 0.5, 0.5, 0.2479], ["Mn", "1a", 0, 0, 0.4961], ["Zn", "1b", 0.5, 0.5, 0.7468]], "relaxed_in": "r²SCAN", "starting_structure": "a calculated one from the Alexandria database"}, "values": {"plasma_frequency_eV": 3.13, "rms_fermi_velocity_1e5_m_per_s": 2.95, "resistivity_times_mean_free_path_1e-16_ohm_m2": 19.2, "lowest_plasma_frequency_eV": 0.31, "highest_plasma_frequency_eV": 3.83, "resistivity_times_mean_free_path_along_best_axis_1e-16_ohm_m2": 13.0, "resistivity_times_mean_free_path_along_worst_axis_1e-16_ohm_m2": 488}, "ground_state": {"method": "r²SCAN", "program": "dft", "energy_above_hull_meV_per_atom": 44, "magnetic_order": "antiferromagnetic"}, "notes_on_the_results": {"notes": ["The plasma frequency is 3.83 eV in the ab plane and 0.31 along c, with a root mean square of 3.13. On their own k-mesh, these sums have 0.61 states per eV and atom at the Fermi level.", "The resistivity times λ is 13.0 × 10⁻¹⁶ Ω m² in the ab plane and 488 along c, with a harmonic mean of 19.2."]}, "run_times": {"this_property": ["r²SCAN single point with band energies, 5 runs (8 atoms, 1,936 k-points, spin-polarised): from 22 s (bands at 180 k-points) to 42 s (bands at 455 k-points) on 16 vCPUs, summing to 2.7 min.", "BoltzTraP2, band interpolation and Boltzmann transport, 3 runs (8 atoms): from 8 s (8 bands, 84 irreducible k-points) to 10 s (10 bands, 180 irreducible k-points) on 4 vCPUs (AMD EPYC), summing to 27 s.", "Together these used 45 vCPU-minutes."]}}